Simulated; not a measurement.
{"formula": "YNiAl2", "space_group": "Cmcm", "property": "relaxed structure and ground state", "method": {"name": "r²SCAN", "program": "VASP 6.6.1", "in_general": "The crystal is relaxed with density functional theory in VASP, a plane-wave PAW code, using r²SCAN, a meta-GGA functional, with spin. DFT starts from a learned potential's guess (PET-MAD or PET-OMat) where that lies near the starting structure, and from the starting structure too where the guess goes far. A few collinear magnetic orders are tried wherever a moment survives, and the relaxation keeps the starting symmetry unless such an order lowers it. All this is at 0 K, for perfectly ordered crystals, without zero-point energy, spin–orbit coupling, a Hubbard U or long-range dispersion forces. VASP gives the energies, forces and stresses, and our own optimiser moves the atoms and the cell, with the stress corrected for the finite cutoff."}, "values": {"volume_Å3_per_atom": 17.71, "density_g_per_cm3": 4.73, "formation_energy_eV_per_atom": -0.681, "cohesive_energy_eV_per_atom": 4.67, "band_gap_eV": 0.0, "magnetic_order": "none"}, "structure": {"cell": {"a": 4.025, "b": 10.311, "c": 6.827}, "sites": [["Y", "4c", 0, 0.0592, 0.25], ["Ni", "4c", 0, 0.7845, 0.25], ["Al", "8f", 0, 0.3381, 0.0554]], "relaxed_in": "r²SCAN", "starting_structure": "a calculated one from the Materials Project", "before_relaxation": {"space_group": "Cmcm", "cell": {"a": 4.018, "b": 10.292, "c": 6.85}, "sites": [["Y", "4c", 0, 0.0592, 0.25], ["Ni", "4c", 0, 0.7838, 0.25], ["Al", "8f", 0, 0.3381, 0.0557]]}}, "notes_on_the_results": {"notes": ["Relaxed YNiAl₂: space group Cmcm, 8 atoms in the primitive cell, 17.71 Å³ per atom, 4.73 g/cm³", "Neighbours: Y has 3 Ni (1 at 2.83 and 2 at 3.07 Å), 10 Al (4 at 3.09, 2 at 3.17 and 4 at 3.32 Å) and 2 Y at 3.62 Å. Ni has 6 Al (2 at 2.44 and 4 at 2.47 Å) and 3 Y (1 at 2.83 and 2 at 3.07 Å). Al has 3 Ni (1 at 2.44 and 2 at 2.47 Å), 3 Al (1 at 2.66 and 2 at 2.81 Å) and 5 Y (2 at 3.09, 1 at 3.17 and 2 at 3.32 Å).", "Formation energy: −0.681 eV per atom, from hcp Y (space group P6_3/mmc, ferromagnetic in r²SCAN, unlike the real metal; the moments lower it by about 40 meV per atom), ferromagnetic fcc Ni (space group Fm-3m) and fcc Al (space group Fm-3m).", "Cohesive energy: 4.67 eV per atom, from free atoms. The elements' own are Y 4.13, Ni 4.63, Al 3.60. These all leave out spin–orbit coupling, which usually lowers a free atom's energy more than a bound one's, and so would probably lower the crystal's cohesive energy by up to about 0.03 eV per atom.", "Magnetism: no moments. No lower state came from starting with parallel or opposed spins.", "Band gap (r²SCAN): none, so it is a metal. The density of states at the Fermi level, averaged over about 0.1 eV, is 0.38 per eV per atom."]}, "run_times": {"this_calculation": ["VASP, r²SCAN single point, 10 runs: from 2.3 min (8 atoms, 192 k-points, light settings) to 30 min (16 atoms, 96 k-points, spin-polarised, light settings) on 4 vCPUs (AMD EPYC), summing to 97 min.", "VASP, r²SCAN single point, 2 runs (16 atoms, 96 k-points, spin-polarised, light settings): 5.7 to 18 min each on 16 vCPUs (AMD EPYC).", "The learned potential PET-OMat, finite-difference Hessian to precondition DFT's relaxation, 2 runs (8 atoms): 7 to 10 s each on 4 vCPUs (AMD EPYC).", "VASP, r²SCAN relaxation, 2 runs (8 atoms): 3.5 min (144 k-points, 4 steps) and 8.3 min (320 k-points, 3 steps) on 16 vCPUs.", "VASP, r²SCAN single point with band energies (8 atoms, 320 k-points, bands at 166 k-points): 8.8 min on 16 vCPUs (Intel Xeon).", "Together these used 18 vCPU-hours."]}}